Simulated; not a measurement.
{"formula": "PdF3", "space_group": "P321", "property": "quasiparticle band gap", "method": {"name": "G₀W₀ from r²SCAN+U, without phonons or spin–orbit coupling", "program": "VASP 6.6.1", "known_error": "We have no test of this start against measurement, and in our tests on 16 magnetic insulators of 3d metals, G₀W₀ from r²SCAN missed the measured gap, mostly an optical one, by 0.35 eV on average and by 1.1 at worst, and was usually too narrow, but in one more, which r²SCAN leaves nearly without a gap, it was 2.3 eV too narrow."}, "notes": ["The remaining notes are on the crystal's structure and ground state.", "A real form can lie above another if it is made at high pressure or temperature. DFT can also misrank two forms, as r²SCAN puts rutile above anatase, and hcp Co above bcc.", "Without a U, r²SCAN can turn an insulating oxide or halide with moments into a metal.", "r²SCAN can give a metal moments that are too large, or that the real one lacks, and can choose the wrong order."], "caution": "The crystal's structure or ground state is in some doubt; see the notes after the results.", "values": {"band_gap_eV": null}, "structure": {"cell": {"a": 5.213, "c": 7.256}, "sites": [["Pd", "1a", 0, 0, 0], ["Pd", "2d", "1/3", "2/3", 0.3424], ["F", "3f", 0.6252, 0, 0.5], ["F", "6g", 0.0641, 0.3406, 0.1847]], "relaxed_in": "r²SCAN", "starting_structure": "a calculated one from the Materials Project"}, "ground_state": {"method": "r²SCAN", "program": "our DFT code", "energy_above_hull_meV_per_atom": 69, "band_gap_eV": 0.0, "magnetic_order": "ferrimagnetic"}, "notes_on_the_results": {"notes": ["G₀W₀ gives no result, since VASP's run in r²SCAN+U ended with no gap, and so would screen the crystal as a metal.", "The remaining notes are on the crystal's structure and ground state.", "The crystal lies 69 meV per atom above another structure of this formula, one from our own calculations in space group R-3.", "The Pd ions lie on a symmetry axis and, by a rough count from the net moment, may have their d level partly filled. Uniform strains that split it led to no clearly lower state, but no run started from a Jahn–Teller distortion that alternates from ion to ion. So r²SCAN could have missed a gap that needs such a distortion, or an order of the orbitals or charges."]}, "run_times": {"this_property": ["VASP, ground state for G₀W₀, unfinished (12 atoms, 2×2×2 k-mesh): 1.8 min on 16 vCPUs (AMD EPYC)."]}}